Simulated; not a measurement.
{"material": "amorphous B₇₈N₂₂ at 2.094 g/cm³", "nominal_atomic_percent": {"B": 78.0, "N": 22.0}, "how_its_cells_were_made": "Learned potentials (NEPs) cooled 6 melts of about 100 atoms (starting temperature 3100 to 3300 K) at 6.8 to 28 K/ps, at the stated density. Of several coolings of each, the amorphous one of lowest energy was annealed by the learned potential PET-MAD. The amorphous ones were 5 from NEP89. VASP, in r²SCAN+rVV10 without spin, then relaxed each glass's atoms at 0 K. Springs hindered gas molecules from forming while it was hot. The density is an input. So fast a quench leaves far more dangling bonds than a real film has, and the composition may really crystallise or unmix.", "caution": "Some of these results are doubtful; see the notes after them.", "remarks": ["Some of these results are doubtful; see the notes after them."], "cell": "Number 1 of 5. One cell's values scatter about the glass's.", "atoms_in_the_cell": {"B": 78, "N": 22}, "structure": {"method": "A learned potential's quench, last relaxed in r²SCAN+rVV10 by our DFT code.", "cubic_cell_side_angstrom": 9.701, "positions_angstrom": {"B": [[3.49, 2.44, 7.08], [4.31, 3.67, 2.45], [5.36, 2.48, 2.08], [7.84, 3.47, 2.52], [1.4, 1.0, 0.83], [0.01, 9.39, 3.29], [0.51, 0.72, 7.63], [0.87, 7.04, 7.1], [4.28, 3.1, 0.76], [5.86, 4.7, 0.63], [5.62, 1.29, 3.53], [1.6, 1.43, 8.94], [0.59, 2.5, 7.84], [2.44, 1.81, 5.81], [8.48, 8.77, 1.18], [8.67, 7.64, 5.7], [6.25, 4.33, 4.16], [4.88, 3.06, 6.38], [0.64, 4.05, 3.93], [7.16, 1.88, 7.79], [4.97, 1.91, 9.36], [9.02, 7.11, 3.07], [6.46, 2.11, 6.24], [3.02, 8.75, 0.42], [0.92, 6.37, 4.91], [8.41, 2.91, 8.26], [3.23, 0.34, 5.31], [7.7, 0.58, 0.86], [3.14, 3.91, 9.55], [4.33, 2.37, 3.58], [0.5, 1.98, 1.84], [2.97, 4.03, 1.52], [8.57, 3.82, 4.12], [5.61, 2.62, 4.82], [5.63, 4.34, 7.57], [8.42, 1.88, 2.03], [6.52, 1.2, 9.46], [1.85, 3.18, 6.73], [8.19, 2.22, 3.78], [8.08, 0.93, 8.8], [1.87, 8.79, 5.1], [6.49, 1.36, 1.56], [0.03, 2.49, 4.64], [0.89, 5.54, 9.19], [3.36, 1.43, 8.48], [9.14, 3.34, 1.34], [6.17, 4.19, 2.37], [5.03, 3.8, 9.13], [8.84, 3.96, 9.51], [2.29, 9.12, 2.67], [5.12, 6.59, 4.35], [2.74, 7.16, 8.48], [3.67, 8.63, 4.58], [1.8, 4.64, 0.62], [1.31, 2.4, 3.38], [1.59, 0.31, 6.31], [2.8, 1.82, 4.1], [4.5, 7.94, 2.29], [2.18, 4.56, 5.91], [5.83, 5.92, 2.05], [0.69, 1.92, 6.17], [7.06, 3.49, 7.1], [3.3, 0.73, 6.88], [4.86, 4.8, 6.08], [8.93, 8.26, 8.38], [1.01, 3.7, 2.13], [4.15, 0.54, 3.76], [7.25, 9.64, 5.16], [2.33, 2.94, 8.37], [2.2, 0.07, 8.03], [8.9, 6.39, 0.62], [4.29, 5.41, 7.71], [3.18, 6.73, 5.83], [9.54, 1.32, 3.32], [9.19, 4.64, 2.58], [6.92, 1.43, 4.65], [7.28, 3.27, 5.18], [4.75, 6.93, 0.06]], "N": [[9.33, 6.92, 4.55], [9.14, 5.37, 9.29], [4.19, 7.4, 5.12], [2.59, 8.54, 8.78], [4.05, 6.54, 8.57], [1.52, 6.41, 8.21], [1.34, 8.87, 3.67], [3.41, 5.37, 6.38], [8.72, 7.78, 0.11], [1.79, 7.28, 5.83], [9.01, 0.0, 8.18], [2.18, 9.57, 1.3], [8.88, 8.45, 2.55], [8.95, 6.05, 2.09], [7.55, 8.45, 5.48], [1.43, 5.05, 4.76], [5.31, 6.93, 2.94], [9.25, 7.49, 7.09], [5.8, 6.12, 0.63], [3.71, 8.88, 3.1], [4.15, 7.94, 0.91], [5.57, 5.36, 4.9]]}}, "density": {"method": "It's an input.", "g_per_cm3": 2.09}, "pressure": {"method": "The static pressure at that density, in r²SCAN+rVV10 by our DFT code.", "known_error": "It was within 1.5 GPa of VASP's in 19 films. It depends on the quench, and isn't a prediction of a deposited film's stress.", "gpa": -2.7}, "thermal_conductivity": {"method": "Calculated by the harmonic theory of Allen and Feldman, in r²SCAN+rVV10 without spin, by our plane-wave PAW DFT code. That relaxed the cell's atoms again at its volume, to 0.003 eV/Å, and found its force constants by perturbation theory, at 500 eV and the k-point (¼, ¼, ¼). They were interpolated to 4×4×4 wavevectors. The long-ranged forces of the Born charges are left out in this cell, and the levels there are smeared by 0.05 eV. A mode's diffusivity sums its couplings to the others by the heat flux, and we gave that sum's delta function a Gaussian's standard deviation of 2.2 meV, which is four spacings of the lower half of the modes. The modes have Bose–Einstein statistics, and the structure is frozen at every temperature. Anharmonicity, the long free paths of sound waves, any electrons' heat and a film's interfaces are left out.", "known_error": "It failed its check, and can read far too low. For 17 films of silicon nitride, silicon and carbon at room temperature, it gave a median 0.7 of the measured value, and 0.4 to 1.0 for eight in ten. It told them apart no better than one constant does. Hydrogenated silicon came out at a third of the measured value, and a bulk diamond-like carbon at under a tenth. Three carbon films read 0.8 to 1.5 at room temperature, and 0.4 to 0.9 at 100 K.", "cautions": ["Some of these results are doubtful; see the notes after them."], "at_300_k_w_per_m_k": 1.3, "along_x_y_and_z_at_300_k_w_per_m_k": [0.929, 1.37, 1.6], "by_temperature_w_per_m_k": {"100 K": 0.382, "150 K": 0.658, "200 K": 0.913, "250 K": 1.13, "300 K": 1.3, "400 K": 1.54, "500 K": 1.69, "600 K": 1.79}, "notes_on_the_results": {"cautions": ["In this cell, halving or doubling the Gaussian changes the value at 100 K by 19%.", "Its response to a field was very uneven, or off by over 10% by the program's estimate, so it was run again without the field."]}}, "notes_on_the_results": {"caution": ["Some or all of this glass's cells have partly unmixed, into domains about as wide as a cell. So the values can depend on the cell's size, and needn't be a uniform glass's."], "remarks": ["1 of the 6 melts ended with crystallites or stacked layers, and is left out."]}, "run_times": ["r²SCAN+rVV10 relaxation, perturbation theory with a field and Allen–Feldman sums in our DFT code (100 atoms): 397 s on 16 vCPUs (AMD EPYC).", "r²SCAN+rVV10 relaxation, perturbation theory and Allen–Feldman sums in our DFT code (100 atoms): 292 s on 16 vCPUs (AMD EPYC)."]}